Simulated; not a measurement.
{"material": "amorphous Si₀.₇Al₀.₃O₁.₅₉N₀.₁₈ on GaN", "family": "amorphous insulators on GaN and silicon carbide", "design": {"channel": "GaN", "host": "Si", "guest": "Al", "share": 0.3, "nitrogen": 0.1}, "what": "one cell of amorphous Si₀.₇Al₀.₃O₁.₅₉N₀.₁₈", "formula": "Al13N7O69Si30", "method": "Quenched from the melt with the learned potential PET-MAD, which also gave the vibrations, and relaxed with its cell in r²SCAN (our DFT code). The gap with vibrations is from one snapshot, so its difference from the gap at rest is noisy. A gap is at Γ. It passes over one filled level for every 20 anions, and up to as many empty ones that are spread over fewer than ten atoms. The optical permittivity is from r²SCAN in VASP.", "check_against_measurements": {"summary": "Barriers for holes were compared with 18 photoemission values from three groups, mostly of simple oxides on GaN. A change of insulator within one group's values was 0.63 eV off, against 1.03 eV for predicting no change, but among the metal oxides alone it was hardly better than predicting no change. Barriers for electrons failed the same check (1.6 eV off, no better than no change), and oxynitrides, the interface's own dipole and the other properties are unchecked.", "properties": {"barrier for holes": {"bar": "missed, with an error in a change of 0.63 eV, where 0.5 was allowed and predicting no change gives 1.03", "least_change_taken_as_resolved": "0.65 eV"}}, "failed": {"barrier for electrons": "an error in a change of 1.63 eV, against a bar of 0.50 and 1.60 for predicting no change"}}, "known_limit": "Against 12 measured cases on GaN and SiC, ten of this method's conduction edges were within about 0.8 eV, as often high as low. MgO's was about 3 eV too low, and that of an oxide of Al and Ti 1.5 eV too high. So a change in the barrier for electrons between insulators was no better than predicting none.", "caveats": ["By our own rule, a cell is partly crystallised if its cations' strongest Bragg peak is over half a perfect crystal's. Glassy ones have 0.15 to 0.4 of it, and some lie between.", "The hybrid's gaps of these glasses can miss those of real films by about 2 eV either way. Silica's is 9.9 eV against a measured 8.9 (Afanas'ev and Stesmans, 2000), and MgO's barriers on GaN are 2.3 eV for holes and 0.1 for electrons, against a measured 1.2 and 2.8 (Supardan and colleagues, 2019)."], "quench_ps": 13.8, "partly_crystallised": false, "density_g_cm3": 2.227, "optical_permittivity_zz": 2.248, "gap_ev": {"r2scan": 5.021, "hse06": 6.033, "dielectric_dependent_pbe0": 8.75, "dielectric_dependent_pbe0_with_vibrations": 8.618}, "cations": {"Al": {"anions_around": 3.846, "median_bond_angstrom": 1.744}, "Si": {"anions_around": 4.0, "median_bond_angstrom": 1.629}}, "largest_force_left_ev_angstrom": 0.038, "structure_from_learned_potential": {"lattice_angstrom": [[12.111, 0.0, 0.0], [0.0, 12.111, 0.0], [0.0, 0.0, 12.111]], "sites_fractional": [["O", 0.6919, 0.2981, 0.5864], ["O", 0.4424, 0.9487, 0.6177], ["N", 0.2207, 0.8889, 0.187], ["O", 0.1519, 0.6926, 0.9884], ["O", 0.346, 0.7288, 0.6472], ["O", 0.6395, 0.9091, 0.5199], ["O", 0.1801, 0.3044, 0.6958], ["Si", 0.722, 0.3918, 0.6811], ["O", 0.7186, 0.9409, 0.3163], ["O", 0.0132, 0.9993, 0.6873], ["O", 0.9411, 0.158, 0.5112], ["N", 0.5386, 0.0685, 0.1], ["O", 0.3318, 0.3472, 0.1292], ["N", 0.37, 0.6613, 0.9085], ["Si", 0.2412, 0.39, 0.0435], ["O", 0.115, 0.365, 0.0675], ["Si", 0.7463, 0.8554, 0.2154], ["Si", 0.4383, 0.7828, 0.9144], ["O", 0.0125, 0.6735, 0.4008], ["O", 0.634, 0.5238, 0.212], ["O", 0.1952, 0.8078, 0.4071], ["Si", 0.2374, 0.1611, 0.9631], ["Si", 0.2984, 0.2357, 0.1955], ["Al", 0.7154, 0.6005, 0.2971], ["Si", 0.7207, 0.0694, 0.3491], ["O", 0.6445, 0.3686, 0.7834], ["Si", 0.3388, 0.8373, 0.1539], ["O", 0.8559, 0.907, 0.5874], ["O", 0.3391, 0.0982, 0.9122], ["Al", 0.7876, 0.2905, 0.0297], ["Al", 0.5742, 0.3577, 0.9046], ["Si", 0.0238, 0.673, 0.0361], ["O", 0.0564, 0.8032, 0.5755], ["O", 0.7369, 0.1579, 0.0073], ["Si", 0.9229, 0.1904, 0.3833], ["O", 0.2271, 0.1968, 0.5173], ["Al", 0.1685, 0.151, 0.3933], ["O", 0.2807, 0.4227, 0.5575], ["O", 0.6757, 0.5922, 0.4326], ["N", 0.0144, 0.6946, 0.1718], ["Si", 0.9033, 0.8516, 0.8857], ["O", 0.7546, 0.7222, 0.5946], ["Al", 0.984, 0.8369, 0.2061], ["N", 0.0301, 0.4417, 0.2691], ["O", 0.8501, 0.5314, 0.2909], ["Al", 0.3738, 0.8548, 0.6903], ["O", 0.7483, 0.7338, 0.2632], ["O", 0.0429, 0.1794, 0.3309], ["O", 0.9407, 0.8088, 0.7622], ["Si", 0.6476, 0.8907, 0.8509], ["Si", 0.1364, 0.3914, 0.3421], ["O", 0.4406, 0.5509, 0.714], ["Al", 0.9365, 0.317, 0.8041], ["Al", 0.9219, 0.1153, 0.642], ["O", 0.4603, 0.4479, 0.9058], ["O", 0.4488, 0.8823, 0.2256], ["O", 0.2647, 0.4829, 0.8083], ["O", 0.7221, 0.1076, 0.4764], ["Si", 0.39, 0.5339, 0.8357], ["O", 0.9036, 0.324, 0.9491], ["O", 0.2309, 0.4886, 0.3565], ["Si", 0.532, 0.1654, 0.2074], ["Si", 0.5696, 0.9767, 0.6135], ["O", 0.2173, 0.2764, 0.2983], ["O", 0.1035, 0.3576, 0.4707], ["O", 0.7004, 0.5146, 0.6333], ["O", 0.3312, 0.7042, 0.1232], ["Si", 0.2668, 0.5324, 0.4794], ["Al", 0.9895, 0.5966, 0.2818], ["O", 0.6555, 0.9026, 0.7087], ["O", 0.5797, 0.1065, 0.6284], ["O", 0.95, 0.9732, 0.9053], ["O", 0.25, 0.3044, 0.9215], ["O", 0.7849, 0.119, 0.6798], ["Si", 0.7354, 0.8512, 0.5946], ["O", 0.5406, 0.2203, 0.9332], ["Al", 0.0109, 0.418, 0.9864], ["O", 0.8513, 0.3802, 0.7141], ["Si", 0.8926, 0.4025, 0.2725], ["O", 0.6465, 0.8686, 0.1223], ["O", 0.8163, 0.356, 0.1647], ["Si", 0.697, 0.1659, 0.5927], ["O", 0.7686, 0.8562, 0.8874], ["O", 0.861, 0.888, 0.1588], ["O", 0.5545, 0.6794, 0.592], ["Si", 0.4318, 0.6333, 0.609], ["O", 0.8368, 0.1197, 0.3067], ["Si", 0.1735, 0.911, 0.3153], ["O", 0.238, 0.1648, 0.0971], ["O", 0.6768, 0.3855, 0.0086], ["Si", 0.1918, 0.3736, 0.8077], ["O", 0.2196, 0.0234, 0.3709], ["Si", 0.6114, 0.1189, 0.9812], ["O", 0.6036, 0.118, 0.3076], ["O", 0.4025, 0.1745, 0.247], ["N", 0.5838, 0.0048, 0.8962], ["O", 0.1271, 0.1201, 0.9091], ["O", 0.0633, 0.394, 0.8442], ["O", 0.3779, 0.8808, 0.8298], ["O", 0.8736, 0.3169, 0.3723], ["Si", 0.6718, 0.6195, 0.5583], ["Al", 0.653, 0.4023, 0.1523], ["Si", 0.1091, 0.7283, 0.4722], ["Al", 0.4317, 0.9954, 0.9237], ["O", 0.9748, 0.1852, 0.7622], ["Al", 0.0245, 0.065, 0.8299], ["O", 0.3891, 0.5848, 0.4923], ["N", 0.4273, 0.8746, 0.0264], ["Si", 0.5279, 0.9265, 0.1252], ["O", 0.9494, 0.764, 0.9714], ["O", 0.5777, 0.2843, 0.1768], ["O", 0.0388, 0.9145, 0.3092], ["Si", 0.1987, 0.3169, 0.5608], ["Si", 0.2738, 0.6482, 0.0168], ["O", 0.9809, 0.5521, 0.0014], ["O", 0.564, 0.7831, 0.866], ["Si", 0.9724, 0.8723, 0.65], ["O", 0.1787, 0.6228, 0.5236], ["O", 0.2647, 0.5163, 0.0278]]}, "structure_after_r2scan": {"lattice_angstrom": [[12.226, 0.21, -0.302], [0.21, 12.009, -0.233], [-0.302, -0.233, 12.182]], "sites_fractional": [["O", 0.6864, 0.2885, 0.5835], ["O", 0.4456, 0.9463, 0.6143], ["N", 0.231, 0.8784, 0.1952], ["O", 0.162, 0.6852, 0.0024], ["O", 0.3406, 0.7357, 0.6347], ["O", 0.6412, 0.8952, 0.5238], ["O", 0.1784, 0.307, 0.6952], ["Si", 0.7153, 0.3842, 0.6796], ["O", 0.6986, 0.9486, 0.3035], ["O", 0.0111, 0.9966, 0.6899], ["O", 0.9378, 0.1626, 0.5159], ["N", 0.5494, 0.0744, 0.0999], ["O", 0.3217, 0.3514, 0.1434], ["N", 0.3703, 0.6671, 0.9044], ["Si", 0.2455, 0.4023, 0.047], ["O", 0.1187, 0.4022, 0.0641], ["Si", 0.7366, 0.852, 0.2142], ["Si", 0.4418, 0.7862, 0.91], ["O", 0.0075, 0.6732, 0.4002], ["O", 0.6317, 0.5269, 0.2133], ["O", 0.189, 0.7985, 0.4098], ["Si", 0.2404, 0.1653, 0.9594], ["Si", 0.2951, 0.2354, 0.1971], ["Al", 0.713, 0.6023, 0.3029], ["Si", 0.717, 0.0738, 0.3484], ["O", 0.6503, 0.3568, 0.7838], ["Si", 0.3508, 0.8436, 0.1563], ["O", 0.8536, 0.8883, 0.5968], ["O", 0.3456, 0.1074, 0.9112], ["Al", 0.7912, 0.2972, 0.0246], ["Al", 0.5751, 0.3557, 0.8981], ["Si", 0.0324, 0.6785, 0.0371], ["O", 0.0588, 0.799, 0.5811], ["O", 0.7419, 0.1627, 0.0075], ["Si", 0.9218, 0.1894, 0.3877], ["O", 0.2295, 0.1921, 0.5189], ["Al", 0.1699, 0.1425, 0.3939], ["O", 0.2815, 0.4166, 0.5598], ["O", 0.6775, 0.5935, 0.4369], ["N", 0.0124, 0.685, 0.172], ["Si", 0.9107, 0.8606, 0.8914], ["O", 0.7486, 0.7077, 0.6143], ["Al", 0.9747, 0.8287, 0.2057], ["N", 0.0233, 0.4329, 0.2685], ["O", 0.8477, 0.5322, 0.2932], ["Al", 0.3707, 0.8616, 0.6812], ["O", 0.7414, 0.7356, 0.2708], ["O", 0.0398, 0.1738, 0.3384], ["O", 0.956, 0.8091, 0.7733], ["Si", 0.6522, 0.8846, 0.8557], ["Si", 0.1308, 0.3819, 0.343], ["O", 0.4284, 0.5549, 0.7089], ["Al", 0.9337, 0.3229, 0.8024], ["Al", 0.9221, 0.1161, 0.6418], ["O", 0.4629, 0.4485, 0.8915], ["O", 0.4598, 0.8987, 0.2218], ["O", 0.2594, 0.4867, 0.8096], ["O", 0.72, 0.0909, 0.4793], ["Si", 0.3858, 0.537, 0.8295], ["O", 0.9034, 0.3369, 0.9474], ["O", 0.225, 0.4765, 0.357], ["Si", 0.5331, 0.1767, 0.204], ["Si", 0.5714, 0.9691, 0.6136], ["O", 0.2114, 0.2639, 0.2983], ["O", 0.1025, 0.3558, 0.4707], ["O", 0.6789, 0.5041, 0.6327], ["O", 0.3579, 0.7094, 0.1207], ["Si", 0.2639, 0.523, 0.4799], ["Al", 0.9858, 0.5918, 0.2806], ["O", 0.6566, 0.8966, 0.7136], ["O", 0.5826, 0.1002, 0.6284], ["O", 0.9411, 0.9889, 0.9029], ["O", 0.2463, 0.3098, 0.9256], ["O", 0.789, 0.1132, 0.6801], ["Si", 0.7348, 0.8383, 0.6054], ["O", 0.5436, 0.2205, 0.9294], ["Al", 0.0086, 0.4359, 0.9782], ["O", 0.8459, 0.3818, 0.7096], ["Si", 0.8884, 0.4, 0.2745], ["O", 0.6428, 0.8586, 0.112], ["O", 0.8112, 0.3538, 0.1651], ["Si", 0.6957, 0.1558, 0.5932], ["O", 0.7771, 0.8494, 0.8876], ["O", 0.8495, 0.8815, 0.165], ["O", 0.5461, 0.6766, 0.5909], ["Si", 0.425, 0.6338, 0.6043], ["O", 0.8347, 0.1141, 0.3148], ["Si", 0.1754, 0.8997, 0.3162], ["O", 0.2363, 0.1681, 0.0922], ["O", 0.6751, 0.3897, 0.0064], ["Si", 0.1881, 0.3782, 0.8085], ["O", 0.2201, 0.0113, 0.3795], ["Si", 0.6175, 0.1214, 0.9824], ["O", 0.6107, 0.1476, 0.3095], ["O", 0.4056, 0.1763, 0.2424], ["N", 0.589, 0.0028, 0.8993], ["O", 0.1336, 0.1181, 0.9016], ["O", 0.0603, 0.3978, 0.8413], ["O", 0.3842, 0.8848, 0.8213], ["O", 0.8716, 0.3175, 0.3727], ["Si", 0.663, 0.6133, 0.5628], ["Al", 0.6491, 0.4045, 0.1482], ["Si", 0.107, 0.7239, 0.4741], ["Al", 0.4379, 0.0001, 0.9186], ["O", 0.9747, 0.189, 0.7628], ["Al", 0.0219, 0.0683, 0.8308], ["O", 0.3838, 0.5754, 0.4887], ["N", 0.4285, 0.883, 0.0213], ["Si", 0.5318, 0.933, 0.1196], ["O", 0.9732, 0.7922, 0.9873], ["O", 0.5652, 0.2955, 0.1659], ["O", 0.0426, 0.9119, 0.2982], ["Si", 0.1991, 0.3146, 0.5625], ["Si", 0.2899, 0.651, 0.0189], ["O", 0.9761, 0.5726, 0.9751], ["O", 0.5679, 0.7808, 0.8687], ["Si", 0.9747, 0.8655, 0.6578], ["O", 0.1756, 0.6154, 0.5243], ["O", 0.2972, 0.5174, 0.0279]]}, "run_times": ["r²SCAN and HSE06 on the channel's crystal in our DFT code (4 atoms): 11 s on 16 vCPUs (Intel Xeon).", "melt, quench and vibrations of the glass with PET-MAD, 6 runs (119 atoms): 1,341 to 2,160 s each on 4 vCPUs (AMD EPYC, Intel Xeon).", "r²SCAN relaxation of the glass in our DFT code, 6 runs (119 atoms): 107 to 405 s each on 16 vCPUs (AMD EPYC, Intel Xeon).", "levels of the glass in our DFT code, once with HSE06 and twice with dielectric-dependent PBE0, 6 runs (119 atoms): 224 to 442 s each on 16 vCPUs (AMD EPYC, Intel Xeon).", "melt and quench of the insulator on the channel with PET-MAD, 10 runs (303 atoms): 1,388 to 3,026 s each on 16 vCPUs (AMD EPYC).", "r²SCAN relaxation of the stack in our DFT code, 10 runs (393 atoms): 323 to 1,605 s each on 16 vCPUs (Intel Xeon)."]}